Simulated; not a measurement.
{"formula": "Y6CrSi2S14", "space_group": "P1", "property": "spontaneous polarisation and its reversal", "method": {"name": "r²SCAN, with a search for a non-polar structure from which the Berry phase could be followed, at 0 K", "program": "The DFT code, with our own scripts for that search", "known_error": "The error of these figures isn't known, since our tests against measurement counted no such run."}, "notes": ["Of six far references that were found, DFT was given only the two that a learned potential, PET-OMat, chose after relaxing each itself. No value here is the potential's.", "References were sought only in the cell of the crystal's magnetic order. An antipolar order that needs a larger cell wasn't tried, and could lie far lower, even below the crystal.", "The remaining notes are on the crystal's structure and ground state.", "r²SCAN can choose the wrong magnetic order, or give one to a crystal that really has none."], "caution": "Some of these results are doubtful; see the notes after them.", "values": {"spontaneous_polarisation_μC_per_cm2": null, "switching_barrier_upper_bound_meV_per_atom": null, "polar_well_depth_upper_bound_meV_per_atom": null, "ideal_switching_field_upper_bound_MV_per_cm": null}, "structure": {"cell": {"a": 5.683, "b": 9.769, "c": 9.865, "alpha": 60.6, "beta": 89.62, "gamma": 89.98}, "sites": [["Y", "1a", 0, 0, 0], ["Y", "1a", 0.0005, 0.8987, 0.5878], ["Y", "1a", 0.0033, 0.482, 0.0967], ["Y", "1a", 0.5025, 0.3586, 0.8635], ["Y", "1a", 0.5047, 0.2547, 0.4543], ["Y", "1a", 0.506, 0.7696, 0.3579], ["Cr", "1a", 0.286, 0.1279, 0.2236], ["Si", "1a", 0.4123, 0.7951, 0.8936], ["Si", "1a", 0.9196, 0.4588, 0.5586], ["S", "1a", 0.0348, 0.2906, 0.9669], ["S", "1a", 0.0514, 0.2166, 0.3781], ["S", "1a", 0.0524, 0.8857, 0.3181], ["S", "1a", 0.2645, 0.0223, 0.7516], ["S", "1a", 0.2638, 0.7126, 0.1195], ["S", "1a", 0.2651, 0.6489, 0.8116], ["S", "1a", 0.2884, 0.4617, 0.5567], ["S", "1a", 0.5184, 0.3713, 0.1373], ["S", "1a", 0.5206, 0.0403, 0.0701], ["S", "1a", 0.5367, 0.9632, 0.4857], ["S", "1a", 0.7699, 0.2315, 0.701], ["S", "1a", 0.7703, 0.6071, 0.6378], ["S", "1a", 0.7733, 0.5415, 0.3327], ["S", "1a", 0.7815, 0.7922, 0.8972]], "relaxed_in": "r²SCAN", "starting_structure": "a calculated one from the Materials Project"}, "ground_state": {"method": "r²SCAN", "program": "dft", "energy_above_hull_meV_per_atom": 0, "magnetic_order": "antiferromagnetic"}, "notes_on_the_results": {"notes": ["No polarisation or barrier is given. The reference is a non-polar structure halfway to the reversed crystal, but it came out with no gap, or one under 0.15 eV, which in a magnet may be a failing of the calculation. Each atom is taken straight to a nearby place of its kind in the reversed copy, so routes on which a group turns far, and most on which layers slide, aren't tried.", "Relaxed with its symmetry held, the reference has space group P-1, and came out 250 meV per atom above the crystal.", "With its own axes and origin, it has a = 5.639 Å, b = 9.611 Å, c = 9.741 Å, alpha = 64.22°, beta = 88.19° and gamma = 89.88°, with Y at 2i (0.1783, 0.8033, 0.7898), Y at 2i (0.2172, 0.3649, 0.8343), Y at 2i (0.2662, 0.846, 0.3413), Cr at 1a (0, 0, 0), Si at 2i (0.3497, 0.3288, 0.4151), S at 1b (0, 0, 0.5), S at 1c (0, 0.5, 0), S at 1f (0.5, 0, 0.5), S at 1h (0.5, 0.5, 0.5), S at 2i (0.0211, 0.6324, 0.6008), S at 2i (0.2289, 0.1157, 0.7604), S at 2i (0.2372, 0.7654, 0.1058), S at 2i (0.2419, 0.1276, 0.1154) and S at 2i (0.4813, 0.4043, 0.1906).", "Another reference, in space group P-1, lies 256 meV per atom above the crystal. It gives no polarisation, since it came out with no gap, or one under 0.15 eV, which in a magnet may be a failing of the calculation.", "The lowest reference did relax, but we give no depth for the polar well where a calculation on its route failed or is in doubt.", "The search went on to far references, which take a large shear, or a shift of over 1.2 Å for some atom or 0.56 Å as a root mean square. Their paths' values are printed only for comparison, since a real crystal may well not switch by so long a route.", "A far one, in space group P-1, lies 159 meV per atom above the crystal. Its unrelaxed path's barrier is 274 meV per atom, and it carries 50.1 μC/cm².", "A far one, in space group P-1, lies 250 meV per atom above the crystal. It gives no polarisation, since it came out with no gap, or one under 0.15 eV, which in a magnet may be a failing of the calculation.", "The remaining notes are on the crystal's structure and ground state.", "The crystal's relaxation began in space group P3 with 23 atoms in the primitive cell, and didn't keep that symmetry.", "Without a U, the gap in r²SCAN of a compound with moments on an open d shell can be several times too narrow."]}, "run_times": {"this_property": ["r²SCAN relaxation, 10 runs (46 atoms, spin-polarised): from 33 s (3×3×3 k-mesh, 2 steps) to 4.8 min (5×5×5 k-mesh, 6 steps) on 16 vCPUs (AMD EPYC), summing to 23 min.", "r²SCAN single point, 5 runs (46 atoms, spin-polarised): from 46 s (48 k-points) to 2.9 min (120 k-points) on 16 vCPUs (AMD EPYC), summing to 8.7 min.", "The learned potential PET-OMat, screening of polarisation-switching paths (46 atoms, 6 paths): 41 s on 4 vCPUs (Intel Xeon).", "r²SCAN single point with band energies, 3 runs (46 atoms, 48 k-points, spin-polarised): from 83 s (bands at 30 k-points) to 3.6 min (bands at 108 k-points) on 16 vCPUs (AMD EPYC), summing to 6.8 min.", "r²SCAN single point with Berry-phase polarisation, 11 runs (46 atoms, 3×3×3 k-mesh, spin-polarised): 28 to 99 s each on 16 vCPUs, summing to 11 min.", "Together these used 13 vCPU-hours."]}}